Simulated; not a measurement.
{"formula": "Sr3Al2VO9", "space_group": "P-3m1", "property": "magnetic ground state among collinear orders", "method": {"name": "r²SCAN", "program": "dft", "known_error": "On oxides and halides that come out as metals without a U in our tests, it told rightly whether a magnet has a net moment or is an antiferromagnet in 25 of 44, and gave moments to 32 of 38 that have no magnetic order. Its competing phases and elements may have used any of our builds. Put on one zero, their energies agreed within 0.13 meV per atom in nine of ten, but about one magnetic run in fifty ended in another state."}, "notes": ["The moments are spins alone, and a site's is that within a sphere whose radius is about 0.4 of its atom's shortest bond.", "A label such as O1 counts that element's sites, in the structure's order.", "r²SCAN can give a metal moments that are too large, or that the real one lacks, and can choose the wrong order."], "caution": "Some of these results are doubtful; see the notes after them.", "structure": {"cell": {"a": 5.363, "c": 6.599}, "sites": [["Sr", "1a", 0, 0, 0], ["Sr", "2d", "1/3", "2/3", 0.3318], ["Al", "2d", "1/3", "2/3", 0.8386], ["V", "1b", 0, 0, 0.5], ["O", "3e", 0.5, 0, 0], ["O", "6i", 0.1654, 0.8346, 0.6641]], "relaxed_in": "r²SCAN", "starting_structure": "a calculated one from the Alexandria database"}, "values": {"magnetic_order": "antiferromagnetic", "kind_of_order_is_decided_in_this_method": false, "net_moment_μB_per_formula_unit": 0.0, "site_moments_μB": {"O1": [0.2, -0.2], "O2": [0.03, -0.03]}, "list_of_orders": [{"order": "parallel spins", "energy_meV_per_magnetic_atom": 0}, {"order": "the ground state's order (spins opposed in all of the O1–O1 pairs at 6.60 Å)", "energy_meV_per_magnetic_atom": 3.1}, {"order": "no moments", "energy_meV_per_magnetic_atom": 14.2}]}, "ground_state": {"method": "r²SCAN", "program": "dft", "energy_above_hull_meV_per_atom": 87}, "notes_on_the_results": {"notes": ["By their coarse meshes of k-points, the list's energies can be several meV off.", "The magnetic order is undecided, since the lowest states are too close to rank with confidence. One of them has a net moment of 1.0 μB per formula unit, and the values are for another. Spins are parallel out to 5.36 Å, and opposed in all of the O1–O1 pairs at 6.60 Å and in none at 7.09 Å. The spins form alternating (001) layers, 6.6 Å apart.", "This is the lowest state found from seven collinear starts. The list's distances and energies, per magnetic atom, are from rougher runs with fewer k-points, on the structure relaxed from parallel spins. With the full k-points, and relaxed only where that promised a gain, this state lies 1.8 meV per magnetic atom below parallel spins. Relaxing this order promised next to no gain, so its structure is the one to which the parallel start relaxed. The atoms that count as magnetic here are 1/3 of the O.", "The ground state's Fermi level lies about 0.3 eV below a gap of about 1.6 eV, with 2 holes between them for every 30 atoms. The crystal's carriers and moments are those of holes in its anions' p bands. A functional without exact exchange spreads such holes too far, and so can a hybrid on the same symmetric structure. A real crystal would probably trap them, on single anions or in bonds between two, and not be a magnetic metal."]}}